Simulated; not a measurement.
{"molecule": "LaMe3", "what": "The cross section and rate for the ionisation of trimethyllanthanum by electrons, with its polarisability, in the gas", "formula": "C3H9La", "ligands": {"Me": "methyl"}, "about": "Each species is calculated as one molecule in vacuum, in its lowest form found. Molecules are chosen to fill series, and some have never been made.", "series": ["The ions of MMe3, in the gas", "The ions of LaX3, in the gas", "The ions of LaMeₙ, in the gas", "The ions of LaMe₃₋ₙClₙ, in the gas", "The ions of LaMe₃₋ₙ(OH)ₙ, in the gas"], "method": {"structure": "The lowest form found of the neutral, a singlet, from starts that the learned potential OrbMol-v2 proposed. It was relaxed in ωB97X-D3(BJ), in PySCF.", "cross_section": "The binary-encounter-Bethe (BEB) model of Kim and Rudd (Phys. Rev. A 50, 3954), a formula with no fitted constant, on the binding and kinetic energies of Hartree–Fock orbitals from PySCF 2.15.1. Those are in def2-TZVP. The level with the largest share (100%) of the orbital that ωB97X-D3(BJ)'s ion lacks is moved to ωB97M-V's vertical ionisation energy, as is any that lies above that, and the others keep Hartree–Fock's energies, which are often too deep. The rates depend strongly on those levels, so they're rougher than the peak. It's the total over all the ions that a collision gives, but leaves out excitation followed by autoionisation. Orbitals of like energies are listed together. Atoms beyond Ne have that basis uncontracted, and SBKJC core potentials, after Huo and Kim (Chem. Phys. Lett. 319, 576). Ionisation from those cores is left out.", "on_G₀W₀'s_levels": "The same sum, on ωB97X-D3(BJ)'s orbitals in that basis, with their binding energies from PySCF's G₀W₀ (density-fitted, by analytic continuation), and with no level moved. Each estimates a band of the photoelectron spectrum, without spin–orbit coupling, though beyond about 20 eV a real band often breaks up into satellites. Levels that DFT puts deeper than 40 eV only keep DFT's energies, and are marked so. A level's make-up is Löwdin's, in the free atoms' orbitals.", "dipole_and_polarisability": "ωB97M-V without its VV10 term, in PySCF, with all electrons in x2c-TZVPPall and diffuse functions. The polarisability is the electronic part alone, from the dipole in small static fields."}, "checks_against_measurements": ["On 1 measured peak cross section of a transition metal's compound, BEB on Hartree–Fock's levels is off by 0.30 Å² (2.0%), but that is too few to judge. BEB on G₀W₀'s levels is off by 9.7%.", "The rates, and the cross sections away from the peak, aren't checked.", "On 23 measured first photoelectron bands of transition metals' compounds (mostly closed shells), G₀W₀ is off by a mean of 0.25 eV (2.6%) and at most 0.7 eV, which passes the limit of 5% that was set beforehand. Their deeper levels aren't checked.", "On 16 measured polarisabilities (of hydrides, halides, three metallocenes and OsO4), ωB97M-V is off by a mean of 0.31 Å³ (3.6%), which passes the limit of 6% that was set beforehand, as do its trends. It had no case like this one, so this counts as unchecked."], "vertical_ionisation_energy_eV": {"ωB97M-V": 8.21, "PBE0-D3(BJ)": 7.85, "r²SCAN-D4": 7.61, "B2GP-PLYP-D3(BJ)": 8.1, "CCSD(T)": 8.17}, "Hartree–Fock_orbitals_[binding_eV,kinetic_eV,electrons]": [[8.9, 28.1, 6, "moved to the ionisation energy"], [13.5, 24.5, 8], [13.7, 23.7, 4], [23.2, 32.2, 6], [27.5, 23.7, 6], [48.0, 17.0, 2], [303.5, 436.0, 6]], "BEB_cross_section_Å²": {"10 eV": 1.25, "12 eV": 2.59, "15 eV": 4.83, "20 eV": 8.65, "30 eV": 13.2, "50 eV": 16.6, "70 eV": 16.9, "100 eV": 16.0, "200 eV": 12.2, "500 eV": 6.9, "1000 eV": 4.12}, "its_peak": {"eV": 64, "Å²": 17.0}, "BEB_rate_coefficient_for_Maxwellian_electrons_m³_per_s": {"kT = 2 eV": {"value": 1.3e-15, "with_the_methods'_highest_and_lowest_ionisation_energies": [1.3e-15, 2e-15]}, "kT = 3 eV": {"value": 7.5e-15, "with_the_methods'_highest_and_lowest_ionisation_energies": [7.5e-15, 9.9e-15]}, "kT = 5 eV": {"value": 3.6e-14, "with_the_methods'_highest_and_lowest_ionisation_energies": [3.6e-14, 4.3e-14]}, "kT = 10 eV": {"value": 1.5e-13, "with_the_methods'_highest_and_lowest_ionisation_energies": [1.5e-13, 1.6e-13]}}, "on_G₀W₀'s_levels": {"G₀W₀_levels_[binding_eV,kinetic_eV,electrons,make-up]": [[8.3, 28.6, 6, "70% C 2p"], [12.7, 25.0, 8, "57% C 2p, 40% H 1s"], [12.9, 24.1, 4, "56% C 2p, 38% H 1s"], [20.4, 33.1, 6, "48% C 2s, 40% H 1s"], [25.2, 23.7, 6, "93% La 5p"], [43.3, 17.3, 2, "96% La 5s", "DFT's"], [277.7, 435.6, 6, "99% C 1s", "DFT's"]], "BEB_cross_section_Å²": {"10 eV": 1.17, "12 eV": 2.47, "15 eV": 5.17, "20 eV": 9.17, "30 eV": 14.3, "50 eV": 17.8, "70 eV": 18.1, "100 eV": 17.0, "200 eV": 12.9, "500 eV": 7.31, "1000 eV": 4.36}, "its_peak": {"eV": 63, "Å²": 18.2}, "BEB_rate_coefficient_for_Maxwellian_electrons_m³_per_s": {"kT = 2 eV": 1.3e-15, "kT = 3 eV": 7.6e-15, "kT = 5 eV": 3.7e-14, "kT = 10 eV": 1.6e-13}, "agreement": "Its first level, at 8.23 eV, is within 1% of ωB97M-V's vertical ionisation energy without its spin–orbit shift. Its peak is 7% above that on Hartree–Fock's levels, and its rate at kT = 3 eV is 2% above theirs."}, "in_ωB97M-V": {"dipole_moment_D": 4.98, "mean_polarisability_Å³": 14.6}, "atoms_in_ωB97X-D3(BJ)_Å": "La 0.000 0.000 0.000; C 1.704 0.581 -1.721; H 1.471 1.544 -2.216; H 2.712 0.693 -1.275; H 1.808 -0.167 -2.534; C -1.710 1.810 0.059; H -1.485 2.605 -0.679; H -1.748 2.304 1.050; H -2.744 1.472 -0.157; C 1.126 -0.097 2.219; H 0.711 0.653 2.922; H 2.210 0.119 2.135; H 1.045 -1.077 2.731", "run_times": ["ωB97X-D3(BJ) relaxations of a neutral species, with its vibrations, and its single points in four functionals and with spin–orbit coupling, and its ions at that structure, its Hartree–Fock orbitals and its dipole in small fields, in PySCF (13 atoms): 325 s on 8 vCPUs (AMD EPYC).", "ωB97X-D3(BJ) single points of a neutral and its cation, with the neutral's Hartree–Fock orbitals and G0W0 levels, in PySCF (13 atoms): 57 s on 4 vCPUs (AMD EPYC)."]}